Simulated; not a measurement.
{"formula": "C11H5AuCl2F5N", "space_group": "P-1", "property": "effective masses", "method": {"name": "r²SCAN+rVV10 without spin–orbit coupling or phonons, as the bare bands' conductivity masses, averaged over each edge's carriers at 300 K", "program": "The DFT code and BoltzTraP2 26.3.1"}, "notes": ["A carrier's mass is the harmonic mean over directions.", "The distance to the next band is the least at one k-point, among the states within 0.1 eV of the edge.", "Values are capped at 50 mₑ. A heavier mass is only rough, and the interpolation's noise can make it far too light.", "Coordinates of k are in the reciprocal axes of the conventional cell.", "The remaining notes are on the crystal's structure and ground state.", "In a crystal of molecules, the gap in r²SCAN+rVV10 was typically 35 to 45% narrower than by G₀W₀ in our tests."], "caution": "Some of these results are doubtful; see the notes after them.", "structure": {"cell": {"a": 7.505, "b": 7.643, "c": 12.829, "alpha": 82.63, "beta": 75.56, "gamma": 63.09}, "sites": [["N", "2i", 0.1756, 0.2272, 0.1379], ["H", "2i", 0.0053, 0.0833, 0.1257], ["H", "2i", 0.0091, 0.191, 0.4453], ["H", "2i", 0.1112, 0.9435, 0.677], ["H", "2i", 0.2411, 0.3489, 0.3622], ["H", "2i", 0.3382, 0.37, 0.1625], ["Au", "2i", 0.2637, 0.2515, 0.9679], ["C", "2i", 0.0114, 0.8732, 0.7085], ["C", "2i", 0.052, 0.1413, 0.1811], ["C", "2i", 0.0564, 0.2007, 0.3587], ["C", "2i", 0.1852, 0.2884, 0.3131], ["C", "2i", 0.2356, 0.2634, 0.7391], ["C", "2i", 0.2413, 0.3002, 0.2021], ["C", "2i", 0.2973, 0.2707, 0.6279], ["C", "2i", 0.3485, 0.273, 0.807], ["C", "2i", 0.4098, 0.6989, 0.3518], ["C", "2i", 0.4761, 0.2888, 0.5821], ["C", "2i", 0.4739, 0.7073, 0.2408], ["Cl", "2i", 0.238, 0.5577, 0.9834], ["Cl", "2i", 0.2944, 0.9444, 0.948], ["F", "2i", 0.0614, 0.2467, 0.7783], ["F", "2i", 0.1853, 0.2606, 0.5644], ["F", "2i", 0.2377, 0.6798, 0.3954], ["F", "2i", 0.3559, 0.6974, 0.1816], ["F", "2i", 0.4621, 0.7053, 0.5249]], "relaxed_in": "r²SCAN+rVV10", "starting_structure": "a measured one from the Crystallography Open Database"}, "values": {"electron_mass_mₑ": 0.95, "electron_masses_by_direction_mₑ": {"along b": 0.33, "at 13° from the normal to the bc plane": 18, "normal to the ab plane": 26}, "electron_density_of_states_mass_mₑ": 2.8, "effective_density_of_conduction_states_at_300_K_per_cm3": 1.2e+20, "conduction_bottom_at": "zone-boundary point k = (0, 0, 0.5)", "distance_to_the_next_conduction_band_eV": 0.01, "hole_mass_mₑ": 3.8, "hole_masses_by_direction_mₑ": {"at 5° from a": 2.0, "at 5° from the normal to the ac plane": 3.6, "normal to the ab plane": "over 50"}, "hole_density_of_states_mass_mₑ": 4.6, "effective_density_of_valence_states_at_300_K_per_cm3": 2.4e+20, "valence_top_at": "Γ", "distance_to_the_next_valence_band_eV": 0.06}, "ground_state": {"method": "r²SCAN+rVV10", "program": "dft", "energy_above_hull_meV_per_atom": 318, "magnetic_order": "none"}, "notes_on_the_results": {"notes": ["The valence band comes within 0.02 eV of its top at the zone-boundary point k = (0, 0, 0.5) too.", "Holes, whose edge lies at Γ: 2.00 mₑ at 5° from a, 3.56 at 5° from the normal to the ac plane and 2300 normal to the ab plane, with a harmonic mean of 3.84. Their band comes within 0.02 eV of that edge at the zone-boundary point k = (0, 0, 0.5), where the gap counts as direct. Their density-of-states mass, with all bands and valleys, is 4.56 mₑ. At the edge's own wavevector, the next band lies 0.14 eV lower. Among the states within 0.1 eV of the edge, that vertical distance falls to about 0.06 eV."], "on_the_method": {"known_error": "We have no test on crystals of molecules or on bands as narrow as its holes', whose masses depend strongly on the functional, and whose real carriers often hop as small polarons."}}, "run_times": {"this_property": ["r²SCAN+rVV10 single point with band energies, 6 runs (50 atoms, 18 k-points): from 13 s (bands at 1 k-point) to 2.6 min (bands at 320 k-points) on 16 vCPUs, summing to 6.2 min.", "BoltzTraP2, band interpolation and Boltzmann transport (50 atoms, 10 bands, 581 irreducible k-points): 6 s on 4 vCPUs (AMD EPYC).", "Together these used 1.7 vCPU-hours."]}}